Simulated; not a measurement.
{"formula": "CaMgB14", "space_group": "Imma", "property": "surface energy and band edges", "of": {"face": "(0 1 0)", "termination": "half a plane of CaMg, with B at 0.90 Å beneath it as cut"}, "method": {"name": "r²SCAN on a slab, with HSE06 for the band edges that are marked so", "program": "dft", "known_error": "In our tests on ten faces, ionisation energies were on average 0.4 eV off in HSE06 and 0.8 in r²SCAN, and up to 1.1 and 1.7 too low (MgO), and seven faces' affinities 0.3 and 0.4 eV off on average, and up to 0.9 and 1.2; the surface energy is untested."}, "notes": ["The band edges are the crystal's own, and leave out the face's states in the gap.", "The cut leaves half of one plane on each side, and a face that ends in a whole plane can have very different values.", "The cut breaks 32.7 Ca–B (2.48 to 2.90 Å), 24.5 Mg–B (2.17 to 2.50 Å) and 4.1 B–B (1.80 Å) bonds per nm², for the two new faces together.", "The slab is bare and stoichiometric. A learned potential (PET-OMat) chose its cut and starting positions, from which r²SCAN relaxed it, with its middle held. A reconstruction may have been missed.", "The remaining notes are on the crystal's structure and ground state.", "The gap in r²SCAN is typically 20 to 30% too narrow, by our tests."], "values": {"surface_energy_J_per_m2": 2.44, "ionisation_energy_eV": 3.95, "electron_affinity_eV": 2.66, "ionisation_energy_hse06_eV": 4.23, "electron_affinity_hse06_eV": 2.46, "gap_at_face_eV": 0.34, "filled_surface_states_above_valence_top_eV": 0.69, "empty_surface_states_below_conduction_bottom_eV": 0.26, "tensile_surface_stress_averaged_over_directions_N_per_m": 0.8, "outer_atoms_move_out_from_slab_middle_A": {"Ca": -0.12, "Mg": 0.27}}, "structure": {"cell": {"a": 5.929, "b": 10.632, "c": 8.256}, "sites": [["Ca", "4e", 0, 0.25, 0.6395], ["Mg", "4c", 0.25, 0.25, 0.25], ["B", "8h", 0, 0.0829, 0.1716], ["B", "8h", 0, 0.1374, 0.3763], ["B", "8h", 0, 0.1654, 0.973], ["B", "16j", 0.158, 0.0599, 0.8392], ["B", "16j", 0.2482, 0.0772, 0.0455]], "relaxed_in": "r²SCAN", "starting_structure": "a calculated one from the Alexandria database", "slab": {"atoms": 96, "thickness_A": 15.9, "surface_cell": {"a": 5.93, "b": 8.26, "gamma": 90.0}}}, "ground_state": {"method": "r²SCAN", "program": "dft", "energy_above_hull_meV_per_atom": 22, "magnetic_order": "none"}, "notes_on_the_results": {"notes": ["Another cut of this face gives 2.04 J/m², as the mean of its two sides."]}, "run_times": {"this_property": ["The learned potential PET-OMat, first guess at the structure, which DFT may not use (32 atoms): 7 s on 4 vCPUs (AMD EPYC).", "The learned potential PET-OMat, screening and relaxations of candidate slabs, 4 runs: from 2.2 min (at most 200 atoms, 1 face) to 12 min (at most 128 atoms, 12 faces) on 16 vCPUs (AMD EPYC), summing to 20 min.", "r²SCAN single point, 15 runs: from 13 s (64 atoms, 16 k-points, cell with vacuum) to 2.2 min (192 atoms, 12 k-points, cell with vacuum) on 16 vCPUs, summing to 10 min.", "r²SCAN single point, 2 runs: 12 s (32 atoms, 60 k-points) and 24 s (64 atoms, 6 k-points, cell with vacuum) on 4 vCPUs (Intel Xeon).", "r²SCAN relaxation in a fixed cell, 9 runs (cell with vacuum): from 18 s (64 atoms, 6 k-points, 5 steps) to 2.2 min (96 atoms, 49 k-points, 9 steps) on 16 vCPUs, summing to 7.9 min.", "r²SCAN single point with band energies, 3 runs (cell with vacuum): from 49 s (96 atoms, 20 k-points, bands at 22 k-points) to 2.1 min (192 atoms, 12 k-points, bands at 17 k-points) on 16 vCPUs, summing to 4.1 min.", "r²SCAN single point with band energies, 2 runs (32 atoms, bands at 1 k-point): 6 s (32 k-points) and 8 s (75 k-points) on 4 vCPUs (Intel Xeon).", "HSE06 single point with band energies (32 atoms, 75 k-points, bands at 5 k-points): 30 s on 16 vCPUs (Intel Xeon).", "HSE06 single point, 4 runs (cell with vacuum): from 86 s (64 atoms, 16 k-points) to 3.0 min (128 atoms, 6 k-points) on 16 vCPUs, summing to 8.6 min.", "Together these used 14 vCPU-hours.", "These runs were for 4 cuts of its faces together."]}}